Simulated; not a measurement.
{"formula": "CaTaNbIr2", "space_group": "I-4m2", "property": "Bader charges", "method": {"name": "r²SCAN, with Bader's analysis of the density", "program": "our DFT code", "known_error": "In our tests on over 100 crystals, our DFT code's and VASP's mean charges of an element differed by 0.01 e in the median, and by about 0.3 e at most, in perchlorates, where our DFT code's match a calculation with all the electrons."}, "notes": ["A Bader charge is not an oxidation state: in a salt it's usually smaller, and in an alloy it also counts how the atoms share the space.", "Our own script averages the atoms' charges, and gives any maximum of the density on a bond between two like atoms of a non-metal or metalloid to those atoms.", "Electrons between the atoms, as in an electride, count as an atom's unless the density has a maximum there.", "The values leave out spin–orbit coupling."], "values": {"mean_charges_e": {"Ca": 1.41, "Ta": 1.24, "Nb": 1.21, "Ir": -1.93}, "mean_basin_volumes_Å3": {"Ca": 13.8, "Ta": 16.4, "Nb": 15.6, "Ir": 28.6}}, "structure": {"cell": {"a": 4.444, "c": 10.421}, "sites": [["Ca", "2a", 0, 0, 0], ["Ta", "2c", 0, 0.5, 0.25], ["Nb", "2d", 0, 0.5, 0.75], ["Ir", "4e", 0, 0, 0.3751]], "relaxed_in": "r²SCAN", "starting_structure": "a calculated one from the Open Quantum Materials Database"}, "ground_state": {"method": "r²SCAN", "program": "our DFT code", "energy_above_hull_meV_per_atom": 2, "magnetic_order": "none"}, "run_times": {"this_property": ["Our DFT code, r²SCAN single point with Bader charges (5 atoms, 864 k-points): 23 s on 4 vCPUs (AMD EPYC)."]}}